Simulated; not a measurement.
{"formula": "CdF2", "space_group": "Fm-3m", "property": "relaxed structure and ground state", "method": {"name": "rVV10", "program": "VASP 6.6.1", "in_general": "The crystal is relaxed with density functional theory in VASP, a plane-wave PAW code, using rVV10, a nonlocal van der Waals functional, with spin. DFT starts from a learned potential's guess (PET-MAD or PET-OMat) where that lies near the starting structure, and from the starting structure too where the guess goes far. A few collinear magnetic orders are tried wherever a moment survives, and the relaxation keeps the starting symmetry unless such an order lowers it. All this is at 0 K, for perfectly ordered crystals, without zero-point energy, spin–orbit coupling or a Hubbard U. VASP gives the energies, forces and stresses, and our own optimiser moves the atoms and the cell, with the stress corrected for the finite cutoff."}, "values": {"volume_Å3_per_atom": 13.56, "density_g_per_cm3": 6.14, "formation_energy_eV_per_atom": -2.334, "band_gap_eV": 2.71, "least_direct_gap_eV": 3.23, "magnetic_order": "none"}, "structure": {"cell": {"a": 5.459}, "sites": [["Cd", "4a", 0, 0, 0], ["F", "8c", 0.25, 0.25, 0.25]], "relaxed_in": "rVV10", "starting_structure": "a measured one from the Crystallography Open Database", "before_relaxation": {"space_group": "Fm-3m", "cell": {"a": 5.388}, "sites": [["Cd", "4a", 0, 0, 0], ["F", "8c", 0.25, 0.25, 0.25]]}}, "measured": ["Measured at an unlisted temperature: a = 5.388 Å (Wyckoff, Crystal Structures, volume 1, 1963; COD 9009006). The relaxed volume is 4.0% larger."], "notes_on_the_results": {"notes": ["Relaxed CdF₂: space group Fm-3m, 3 atoms in the primitive cell, 13.56 Å³ per atom, 6.14 g/cm³", "Neighbours: Cd has 8 F at 2.36 Å [CdF₈ cube]. F has 4 Cd at 2.36 Å. The shortest Cd–Cd distance is 3.86 Å.", "Formation energy: −2.334 eV per atom, from hcp Cd (space group P6_3/mmc) and F₂ molecules.", "Magnetism: no moments survive from a start with parallel spins.", "Band gap (rVV10): 2.71 eV, indirect, from W to Γ. The least direct gap is 3.23 eV, at Γ."]}, "run_times": {"this_calculation": ["VASP, rVV10 single point, 2 runs (3 atoms): 10 s (5×5×5 k-mesh, spin-polarised, light settings) and 15 s (8×8×8 k-mesh) on 16 vCPUs (AMD EPYC).", "The learned potential PET-OMat, finite-difference Hessian to precondition DFT's relaxation (3 atoms): 11 s on 4 vCPUs (AMD EPYC).", "VASP, rVV10 relaxation (3 atoms, 5×5×5 k-mesh, 3 steps): 29 s on 16 vCPUs (AMD EPYC).", "VASP, rVV10 single point with band energies (3 atoms, 6×6×6 k-mesh, bands at 83 k-points): 62 s on 16 vCPUs (AMD EPYC).", "Together these used 32 vCPU-minutes."]}}